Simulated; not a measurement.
{"step": "CH3OH* → CH3* + OH*", "face": "Ti₅Si₃(0001)", "about": "Part of a network of reactions for the thermal atomic layer deposition of Ti5Si3 on itself. The slab was cut from the crystal at rev-vdW-DF2's lattice (a = 7.444, c = 5.105 Å), and is 7.7 Å thick, with its lowest 53% of atoms held and Si and Ti outermost. In rev-vdW-DF2 it had the lowest surface energy of 13 endings of 3 low-index faces that aren't polar, each in its smallest cell, at chemical potentials midway between those of the film's equilibria with its two neighbouring solids. It's a magnet in rev-vdW-DF2, with up to 0.3 μB on an atom, and the learned potentials that proposed its structures take no spin. In rev-vdW-DF2's tests of this slab with Cl, CO and an adatom, a finer k-mesh than the energies' moved an energy of adsorption by up to 0.005 eV (0.2%), and more held layers by 0.08 eV (3.8%), where the percentages are of those energies' mean size. The moments lie in the slab's held underside, and the calculated crystal has none. They vary by a few μB a cell with the method and the k-mesh, at little cost in energy. r²SCAN+rVV10 would make the clean slab a stronger magnet, and 10 meV an atom lower than without spin, but that state isn't used.", "method": "Plane-wave PAW DFT in our DFT code. rev-vdW-DF2 made the structures and vibrations, from starts that learned potentials proposed, and r²SCAN+rVV10, optB88-vdW and RPBE are single points on those structures. optB88-vdW is close kin to rev-vdW-DF2, so their agreement shows little, and RPBE has no dispersion, so it binds large fragments too weakly. A star marks what is adsorbed. Each fragment is alone in its cell on a clean face, where a film that grows is crowded and rough. Energies are electronic, with no zero-point energy unless they say so. The slab is Ti54Si36, with its lowest 48 atoms held, in a cell of 1.44 nm² by 25 Å, with a dipole correction. Its k-mesh is 2×2 shifted for structures and 3×3 shifted for energies, which are extrapolated from a Gaussian smearing of 0.2 eV. Each energy had a search for lower electronic states. rev-vdW-DF2's also tested for a magnet, and the other methods have spin only where it found one. Wavenumbers are with the slab held still, so by the reduced mass the stretch of a bond to one of its atoms is too low, by up to about half where that atom is much the lighter. Reactants and products are each at their lowest found, and apart, from runs that aren't among those timed here. Free molecules and solids were relaxed in rev-vdW-DF2 too, in cells and meshes of their own, and each method has one cutoff for them and the slab. Atoms count as bonded within 1.22 times the sum of their covalent radii plus 0.1 Å, and hollows of different stacking aren't told apart.", "search": "The learned potential PET-MAD began 18 scans and 40 guesses with the bonds half made, and refined the lowest, which it also tried at 24 other places. Another learned potential climbed from 32 copies of the lowest tops. DFT tried 3 of the lowest paths, and a lower one may exist. Moves between sites and conformers are taken to be faster than the step. One calculator jumped between all these structures, which is the likely cause of any warning on its trajectory's energy.", "known_errors": ["Against 15 barriers of small molecules on Ru, Rh, Ir and NiAl, derived from measurements (three are those of functionals that match molecular beams, one of them RPBE), the mean absolute error was 0.41 eV (46% of the mean size) in rev-vdW-DF2, 0.50 (55%) in r²SCAN+rVV10, 0.35 (39%) in optB88-vdW and 0.16 (18%) in RPBE. On average rev-vdW-DF2 put the 7 from the gas 0.56 eV (77%) too low, the 5 splittings on the surface 0.29 eV (31%) too low and the 3 recombinations 0.28 eV (22%) too high. In rev-vdW-DF2, 29 differences between them of over 0.2 eV (0.87 on average) were 58% off, and 86% had the right sign. So rev-vdW-DF2 missed our pass mark (0.2 eV and 25%, with differences under 50% off and 85% right in sign). RPBE met it. Trends between faces are barely tested. No measured case had a halogen, a precursor or a large ligand, or was on Mo or a silicide.", "A random 162 steps were searched again on PET-MAD alone, about three times as hard and from another seed. In rev-vdW-DF2 its top was over 0.1 eV lower (about 14% of a typical barrier) in 24, and that much higher in 11. Only 10 of the lower ones were converged saddles that lead to the products, and those were at most 0.5 eV lower.", "As a test of the program alone, VASP made r²SCAN+rVV10 single points on the same structures for 1099 steps of smaller fragments without spin. Its barriers differed from our DFT code's by a mean 0.004 eV (0.6% of their mean size), and by at most 0.03."], "outcome": "The top is a saddle that was converged on DFT's forces, with a negative curvature along its mode. DFT relaxations from its two sides gave the structures before and after it. Those could stop at 0.05 eV/Å, so either may be a shelf and no true minimum.", "top_above_the_reactants_eV": {"rev-vdW-DF2": 0.7, "r²SCAN+rVV10": 0.82, "optB88-vdW": 0.69, "RPBE": 1.0, "range": "0.31 eV, 39% of their mean size (0.13 eV without RPBE)"}, "top_above_the_free_molecule_eV": {"rev-vdW-DF2": -0.38, "r²SCAN+rVV10": -0.37, "optB88-vdW": -0.41, "RPBE": 0.48, "range": "0.89 eV, 217% of their mean size (0.04 eV without RPBE)", "signs": "differ, but only by RPBE's"}, "reaction_energy_eV": {"rev-vdW-DF2": -3.23, "r²SCAN+rVV10": -3.39, "optB88-vdW": -3.18, "RPBE": -2.67, "range": "0.72 eV, 23% of their mean size (0.21 eV without RPBE)", "signs": "agree"}, "rates": {"about": "By transition-state theory, at kT/h over the highest in free energy of the top and the two sides, with no tunnelling, diffusion or count of equivalent paths. Where two fragments meet, a constant is per site, and is to be multiplied by both coverages. The adsorbate's atoms vibrate harmonically on a rigid slab, with imaginary modes and those under 50 cm⁻¹ raised to that, which understates the entropy of what is loosely bound.", "°C": [200, 300, 400], "forward": {"rev-vdW-DF2_zero_point_change_to_the_top_eV": -0.16, "rev-vdW-DF2_prefactor_over_the_top_at_300_°C_per_s": "5.1e+12", "log10_rate_constant_per_s": {"rev-vdW-DF2": [6.8, 7.9, 8.7], "r²SCAN+rVV10": [5.6, 6.9, 7.8], "optB88-vdW": [6.9, 8.0, 8.8], "RPBE": [3.7, 5.3, 6.5], "range": [3.2, 2.7, 2.3], "range_without_RPBE": [1.3, 1.1, 1.0]}}, "backward": {"rev-vdW-DF2_zero_point_change_to_the_top_eV": -0.03, "rev-vdW-DF2_prefactor_over_the_top_at_300_°C_per_s": "2.3e+14", "log10_rate_constant_per_s": {"rev-vdW-DF2": [-27.3, -20.0, -14.8], "r²SCAN+rVV10": [-30.3, -22.4, -16.9], "optB88-vdW": [-26.7, -19.4, -14.3], "RPBE": [-24.6, -17.7, -12.8], "range": [5.7, 4.7, 4.1], "range_without_RPBE": [3.6, 3.0, 2.6]}}, "from_the_gas": {"about": "Of an ideal gas that is trapped at every collision, and then either leaves or takes this step, on 15 sites a nm².", "collisions_per_site_and_s_at_10_Pa": [14000.0, 13000.0, 12000.0], "log10_chance_per_collision": {"rev-vdW-DF2": [0.0, -0.1, -0.2], "r²SCAN+rVV10": [0.0, -0.1, -0.2], "optB88-vdW": [0.0, 0.0, -0.1], "RPBE": [-7.7, -6.8, -6.1], "range": [7.7, 6.8, 6.0], "range_without_RPBE": [0.0, 0.1, 0.1]}}}, "in_rev-vdW-DF2": {"apart": {"CH3OH*": "O to 1 Ti", "CH3*": "C to 3 Ti", "OH*": "O to 3 Ti"}, "along_the_path": {"before": {"eV_against_the_top_on_the_structures_mesh": -0.54, "parting_C1–O5_Å": 1.47, "bonded": "O to 2 Ti"}, "top": {"eV_against_the_top_on_the_structures_mesh": 0.0, "parting_C1–O5_Å": 1.85, "bonded": "O to 2 Ti"}, "after": {"eV_against_the_top_on_the_structures_mesh": -2.51, "parting_C1–O5_Å": 2.77, "bonded": "C to 1 Ti; O to 3 Ti"}}, "at_the_top": {"bonds_to_the_slab_Å": {"O5–Ti(s)": [2.22, 2.22]}, "own_bonds_Å": {"C1–H2": 1.09, "C1–H3": 1.11, "C1–H4": 1.09, "O5–H6": 0.99}, "bader_charge_e": -0.4, "bader_charges_e": {"C1": 0.04, "H2": 0.06, "H3": 0.0, "H4": 0.07, "O5": -1.13, "H6": 0.56}, "work_function_eV": {"clean": 4.54, "with_it": 4.0}, "d_band_centre_of_the_bonded_atoms_when_clean_eV": 0.95, "moment_of_the_cell_μB": {"clean": 2.07, "with_it": 3.51}, "largest_move_of_a_slab_atom_Å": 0.14, "wavenumbers_cm-1": "531i 60 108 138 216 251 262 449 659 776 811 1136 1311 1386 2876 3070 3160 3396", "structure_Å": "C1 0.00 0.00 2.45; H2 0.26 -0.92 2.98; H3 0.89 0.48 2.01; H4 -0.65 0.71 2.95; O5 -1.20 -0.70 1.22; H6 -1.88 -1.08 1.82; Ti(s) -0.95 -2.39 -0.20; Ti(s) -2.54 0.36 -0.21"}}, "notes": ["No barrier was sought between the gas and its adsorbed state."], "doubts": ["Some of these results are doubtful; see the notes after them."], "notes_on_the_results": {"doubts": ["CH3OH* has no spin in r²SCAN+rVV10, which would make the slab a stronger magnet. Its energy includes rev-vdW-DF2's change with spin less the clean slab's, of -0.01 eV.", "CH3OH* had the program's warning on its electronic state: unconfirmed state.", "CH3* has no spin in r²SCAN+rVV10, which would make the slab a stronger magnet. Its energy includes rev-vdW-DF2's change with spin less the clean slab's, of -0.03 eV.", "CH3* had the program's warning on its electronic state: unconfirmed state.", "OH* has no spin in r²SCAN+rVV10, which would make the slab a stronger magnet. Its energy includes rev-vdW-DF2's change with spin less the clean slab's, of -0.04 eV.", "OH* had the program's warning on its electronic state: unconfirmed state.", "The top has no spin in r²SCAN+rVV10, which would make the slab a stronger magnet. Its energy includes rev-vdW-DF2's change with spin less the clean slab's, of -0.03 eV.", "The top had the program's warning on its electronic state: changed order, unconfirmed state."]}, "run_times": ["a search for a fragment's poses with the learned potential PET-MAD (96 atoms): 261 s on 16 vCPUs (AMD EPYC).", "a search for a step's saddles with the learned potential PET-MAD (96 atoms): 4,086 s on 16 vCPUs (Intel Xeon).", "rev-vdW-DF2 search for a saddle and its ends in our DFT code, with the learned potential PET-MAD choosing the steps, 2 runs (96 atoms): 2,453 to 13,455 s each on 16 vCPUs (Intel Xeon).", "rev-vdW-DF2 relaxation of a slab in our DFT code (90 atoms): 360 s on 16 vCPUs (AMD EPYC).", "rev-vdW-DF2 single point on a slab in our DFT code, with a search for lower electronic states, 5 runs (90 to 96 atoms): 38 to 9,352 s each on 16 vCPUs (AMD EPYC, Intel Xeon).", "r²SCAN+rVV10 single point on a slab in our DFT code, with a search for lower electronic states, 2 runs (90 to 96 atoms): 265 to 334 s each on 16 vCPUs (AMD EPYC, Intel Xeon).", "optB88-vdW single point on a slab in our DFT code, with a search for lower electronic states, 2 runs (90 to 96 atoms): 802 to 889 s each on 16 vCPUs (AMD EPYC, Intel Xeon).", "RPBE single point on a slab in our DFT code, with a search for lower electronic states, 2 runs (90 to 96 atoms): 768 to 1,175 s each on 16 vCPUs (AMD EPYC).", "searches for saddles and their ends with a learned potential, and not DFT (96 atoms): 25 s on one shared H100.", "rev-vdW-DF2 force constants of an adsorbate by finite differences in our DFT code (96 atoms): 1,329 s on 16 vCPUs (AMD EPYC)."]}